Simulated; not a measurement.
{"formula": "BaMn(CO3)F2", "space_group": "P6_3/m", "property": "refractive index and optical absorption", "method": {"name": "r²SCAN+U by independent particles, moved to HSE06's gap, without excitons, local fields, phonons or spin–orbit coupling", "program": "dft", "known_error": "We have no test on magnets, and in our tests on 54 other crystals with direct gaps over 1.2 eV, it missed the refractive index measured below the gap by 3% on average."}, "notes": ["In a magnet one shift for all transitions is crude, and those within an ion's own shell, which colour many such crystals, are missing.", "The onsets share the error of HSE06's gap. We have no test on such salts of divalent manganese, and in our tests on ten ionic halides without moments, to which it gave 4 to 6 eV, HSE06 was 1.1 to 2.6 eV narrower than the measured band gap.", "The remaining notes are on the crystal's structure and ground state.", "In our tests on oxides of divalent Mn or Ni, the gap in r²SCAN with a U was mostly too narrow, by up to 1.8 eV.", "r²SCAN+U can choose the wrong magnetic order, or give one to a crystal that really has none."], "values": {"refractive_index_at_long_wavelengths": 1.66, "electronic_permittivity": 2.76, "refractive_index_at_589_nm": 1.68, "refractive_index_at_589_nm_by_polarisation": {"across c": 1.71, "along c": 1.61}, "birefringence_at_long_wavelengths": 0.097, "birefringence_at_589_nm": 0.102, "abbe_number": 65, "onset_of_direct_absorption_at_1_per_μm_eV": 5.83, "onset_above_band_gap_eV": 0.13, "onset_of_direct_absorption_at_10_per_μm_eV": 7.34, "direct_absorption_at_589_nm_per_μm": 0, "efficiency_of_an_ideal_solar_cell_0.5_μm_thick_by_direct_absorption_percent": 0.0}, "structure": {"cell": {"a": 4.916, "c": 9.855}, "sites": [["Ba", "2b", 0, 0, 0], ["Mn", "2c", "1/3", "2/3", 0.25], ["C", "2d", "2/3", "1/3", 0.25], ["O", "6h", 0.373, 0.1278, 0.25], ["F", "4f", "1/3", "2/3", 0.042]], "relaxed_in": "r²SCAN+U (U = 1.7 eV on Mn)", "starting_structure": "a measured one from the Crystallography Open Database"}, "ground_state": {"method": "r²SCAN+U", "program": "dft", "energy_above_hull_meV_per_atom": 7, "magnetic_order": "antiferromagnetic"}, "notes_on_the_results": {"notes": ["Every transition is moved up by 1.13 eV, which makes the least direct gap 5.72 eV, as in HSE06. That is also its band gap, to within 0.02 eV.", "The transition across r²SCAN+U's least direct gap is weak: its Kane energy 2|p|²/m is 0.04 eV, as a mean over polarisations (0.00 across c and 0.12 along c). That is summed over the 2 transitions within about 0.03 eV of the lowest. The first transition at that point whose mean Kane energy is 1 eV or more lies 2.63 eV higher.", "Some polarisation reaches 1 per μm at 5.74 eV, and at 6.31 eV all of them do, a spread of 0.58 eV. By axis, it is first reached at 6.26 eV across c and 5.74 eV along c.", "Up to 13 eV, the mean ε₂, smoothed, has peaks of 0.83 at 7.6 eV, 3.4 at 8.7 eV and 3.3 at 11.5 eV."]}, "run_times": {"this_property": ["HSE06 single point with band energies (32 atoms, 15 k-points, bands at 5 k-points, spin-polarised): 5.6 min on 16 vCPUs (AMD EPYC).", "r²SCAN+U single point with independent-particle optics, 2 runs (32 atoms, 128 k-points, spin-polarised): 65 s (1 k-point for the optics, 99 empty bands) and 3.1 h (131 empty bands) on 16 vCPUs.", "Together these used 51 vCPU-hours."]}}